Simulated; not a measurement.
{"formula": "K6Yb3P5S20", "space_group": "C2/c", "property": "a calculation that gave no result", "of": "the gap and the moments in HISS, a hybrid with two range separations", "method": {"name": "a middle-range hybrid, starting from the crystal as relaxed in r²SCAN+rVV10", "program": "The DFT code for the ground state", "in_general": "HISS has exact exchange only at middle range (Lucero et al., 2012). Spin–orbit coupling and zero-point motion are left out. Allowing for those, in our tests it usually beat HSE06 in main-group semiconductors above 1.5 eV (tetrahedral ones mostly within 0.3), copper and silver halides, and wide-gap ionic crystals, though there it stays too narrow. Narrower gaps were too wide, and transition-metal oxides' by up to 3 eV. The DFT code gives the levels and the moments, and our own scripts find the band edges among them."}, "notes": ["Its times may leave out other runs that it had begun."], "structure": {"cell": {"a": 26.977, "b": 12.537, "c": 25.183, "beta": 118.15}, "sites": [["K", "8f", 0.03, 0.1791, 0.0207], ["K", "8f", 0.0701, 0.2126, 0.2276], ["K", "8f", 0.0722, 0.1989, 0.7312], ["K", "8f", 0.1665, 0.3268, 0.5779], ["K", "8f", 0.1778, 0.4066, 0.3623], ["K", "8f", 0.2152, 0.2949, 0.0743], ["Yb", "8f", 0.0138, 0.486, 0.877], ["Yb", "8f", 0.1286, 0.0084, 0.442], ["Yb", "8f", 0.2334, 0.0387, 0.2454], ["P", "8f", 0.0692, 0.2647, 0.4103], ["P", "8f", 0.0856, 0.2607, 0.9074], ["P", "8f", 0.1263, 0.4505, 0.6915], ["P", "8f", 0.169, -0.0039, 0.5977], ["P", "8f", 0.1808, 0.0311, 0.3414], ["S", "8f", 0.0247, 0.1262, 0.3909], ["S", "8f", 0.0364, 0.1318, 0.8993], ["S", "8f", 0.0453, 0.3602, 0.4612], ["S", "8f", 0.0511, 0.3498, 0.3333], ["S", "8f", 0.0541, 0.3441, 0.8277], ["S", "8f", 0.0684, 0.3597, 0.6229], ["S", "8f", 0.0816, 0.4576, 0.2212], ["S", "8f", 0.0866, 0.3658, 0.9709], ["S", "8f", 0.0945, 0.0485, 0.5313], ["S", "8f", 0.0983, 0.0292, 0.3208], ["S", "8f", 0.1524, 0.2294, 0.4531], ["S", "8f", 0.1627, 0.2023, 0.9309], ["S", "8f", 0.1592, 0.1351, 0.1413], ["S", "8f", 0.1719, 0.4591, 0.163], ["S", "8f", 0.1822, 0.3602, 0.7616], ["S", "8f", 0.1937, 0.0968, 0.7986], ["S", "8f", 0.2007, 0.1679, 0.309], ["S", "8f", 0.2099, 0.1115, 0.661], ["S", "8f", 0.2153, 0.0422, 0.0555], ["S", "8f", 0.2303, 0.0258, 0.4321]], "relaxed_in": "r²SCAN+rVV10", "starting_structure": "a measured one from the Crystallography Open Database"}, "notes_on_the_results": {"notes": ["For this cell, the quick way to the hybrid's levels needs more memory than its run had here, and the other way might outlast the hours that it's given."]}, "run_times": {"this_calculation": ["The DFT code, check of an input that wasn't run, unfinished, 2 runs: 62 to 94 s each on 32 vCPUs (Intel Xeon)."]}}